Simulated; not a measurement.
{"formula": "Mg2Co5PtB2", "space_group": "P4/mbm", "property": "relaxed structure and formation energy", "method": {"name": "r²SCAN", "program": "dft", "known_error": "On magnetic metals in our tests, it missed measured formation enthalpies by 0.08 eV per atom and volumes by 2% on average. Its competing phases and elements may have used any of our builds. Put on one zero, their energies agreed within 0.13 meV per atom in nine of ten, but about one magnetic run in fifty ended in another state."}, "notes": ["A learned potential took the relaxation's first steps, and DFT finished it. No distortion of lower symmetry was looked for, except any that an order of spins or orbitals brings, so the crystal may be unstable against one.", "The values with spin–orbit coupling rest on a further run, with no atom moved and the spins started along c. All the others leave it out.", "The hull is built from a list of measured and predicted phases of these elements, in the same method. Most of those were relaxed by a learned potential and then loosely by DFT, which in a few left the potential's cell as it was.", "In our tests the cohesive energies of 22 transition metals missed by 0.4 eV per atom on average, and a compound carries its elements' errors in proportion.", "The states at the Fermi level are averaged over about 0.1 eV.", "A label such as Co1 counts that element's sites, in the structure's order.", "Our list of phases has no other structure of this formula, so none was compared.", "r²SCAN puts the magnetic metals Cr, Fe and Co too low in energy beside many of their compounds, so one that has been made can seem unstable, most of all where that element is among its competing phases. In our tests, the formation energies of CoSb, Co₂P, Zr₂Co, HfCo₂, FeGe, FeSi and Cr₃Si lay about 0.1 to 0.2 eV per atom above measured ones, but those of Pt's alloys with Cr or Fe (CrPt₃, FePt, FePt₃ and Fe₃Pt) lay about as far below.", "r²SCAN can give a metal moments that are too large, or that the real one lacks, and can choose the wrong order."], "caution": "Some of these results are doubtful; see the notes after them.", "values": {"formation_energy_eV_per_atom": -0.107, "energy_above_hull_meV_per_atom": 229, "cohesive_energy_eV_per_atom": 4.62, "band_gap_eV": 0.0, "states_at_fermi_level_per_eV_per_atom": 0.49, "unenhanced_sommerfeld_coefficient_mJ_per_K2_per_mol_of_atoms": 1.16, "density_g_per_cm3": 8.28, "volume_Å3_per_atom": 11.24, "magnetic_order": "ferrimagnetic", "kind_of_order_is_decided_in_this_method": false, "net_moment_μB_per_formula_unit": 4.17, "formation_energy_with_spin_orbit_eV_per_atom": -0.109, "band_gap_with_spin_orbit_eV": 0.0, "states_at_fermi_level_with_spin_orbit_per_eV_per_atom": 0.53, "dimensions_of_bonding": 3, "is_polar": false, "nearest_neighbours_Å": {"Co–B": 2.01, "Co–Pt": 2.55, "Mg–B": 2.57}, "neighbours": {"Mg": "3 B (1 at 2.57 and 2 at 2.70 Å), 10 Co (2 at 2.65, 4 at 2.70 and 4 at 2.75 Å) and 2 Mg at 2.82 Å", "Pt": "8 Co at 2.55 Å and 2 Pt at 2.82 Å", "Co1": "4 B at 2.06 Å, 6 Co (4 at 2.51 and 2 at 2.82 Å) and 4 Mg at 2.65 Å", "Co2": "2 B at 2.01 Å (89° apart), 4 Co (1 at 2.51, 1 at 2.56 and 2 at 2.82 Å), 2 Pt at 2.55 Å and 4 Mg (2 at 2.70 and 2 at 2.75 Å)", "B": "6 Co (4 at 2.01 and 2 at 2.06 Å) and 3 Mg (1 at 2.57 and 2 at 2.70 Å)"}, "shortest_distances_of_other_pairs_Å": {"Mg–Pt": 3.29}, "lowest_mixture_of_other_formulas": [{"formula": "CoB", "space_group": "Pnma", "share_of_atoms": 0.4, "formation_energy_eV_per_atom": -0.287, "structure_is_from": "the Materials Project"}, {"formula": "Mg2Pt", "space_group": "I4/mcm", "share_of_atoms": 0.3, "formation_energy_eV_per_atom": -0.739, "structure_is_from": "the Materials Project"}, {"formula": "Co", "share_of_atoms": 0.3}], "energy_above_that_mixture_meV_per_atom": 229}, "structure": {"cell": {"a": 8.929, "c": 2.819}, "sites": [["Mg", "4g", 0.1775, 0.6775, 0], ["Pt", "2a", 0, 0, 0], ["Co", "2c", 0, 0.5, 0.5], ["Co", "8j", 0.0695, 0.2278, 0.5], ["B", "4g", 0.3811, 0.8811, 0]], "relaxed_in": "r²SCAN", "before_relaxation": {"source": "a guess, made by putting other elements into a known structure and scaling its cell", "space_group": "P4/mbm", "cell": {"a": 9.062, "c": 2.802}, "sites": [["Mg", "4g", 0.1764, 0.6764, 0], ["Pt", "2a", 0, 0, 0], ["Co", "2c", 0, 0.5, 0.5], ["Co", "8j", 0.0703, 0.2145, 0.5], ["B", "4g", 0.3729, 0.8729, 0]]}}, "notes_on_the_results": {"notes": ["The formation energy is relative to hcp Mg, ferromagnetic fcc Co (lower in r²SCAN than its usual form), fcc Pt and α-rhombohedral B.", "The magnetic order is undecided, since the lowest states are too close to rank with confidence."]}, "run_times": {"relaxation_and_ground_state": ["The learned potential PET-OMat, first guess at the structure, which DFT may not use (20 atoms): 13 s on 4 vCPUs (AMD EPYC).", "r²SCAN single point (20 atoms, 40 k-points, spin-polarised): 8.8 min on 4 vCPUs (Intel Xeon).", "r²SCAN relaxation, 4 runs (spin-polarised): from 48 s (20 atoms, 162 k-points, 8 steps) to 81 s (40 atoms, 90 k-points, 6 steps) on 16 vCPUs (Intel Xeon), summing to 4.2 min.", "r²SCAN single point (20 atoms, 224 k-points, light settings): 39 s on 4 vCPUs (Intel Xeon).", "r²SCAN single point, 61 runs (spin-polarised): from 16 s to 2.1 min (both of those: 20 atoms, 224 k-points, light settings) on 16 vCPUs (Intel Xeon), summing to 52 min.", "r²SCAN single point with band energies (20 atoms, 384 k-points, bands at 125 k-points, spin-polarised): 77 s on 16 vCPUs (Intel Xeon).", "r²SCAN single point with density of states (20 atoms, 108 k-points, 864-point k-mesh for the density of states, spin-polarised): 38 s on 16 vCPUs (Intel Xeon).", "r²SCAN+SOC single point with density of states (20 atoms, 108 k-points, 864-point k-mesh for the density of states): 2.2 min on 16 vCPUs (Intel Xeon).", "Together these used 17 vCPU-hours."]}}